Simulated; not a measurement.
{"formula": "Zr2RuPtSb2", "space_group": "I-42d", "property": "lattice thermal conductivity", "of": {"temperature_K": 300}, "method": {"name": "the phonons' Boltzmann equation with three-phonon, four-phonon and isotope scattering, and wave-like tunnelling between branches, on forces from r²SCAN", "program": "The DFT code, phono3py 4.13 and FourPhonon 1.3, with our own scripts for the force constants", "known_error": "In our test of r²SCAN near 300 K on 44 crystals that are bonded in three dimensions, it lay typically 13% above single crystals' measured values and 50% above polycrystals', and one in ten was off by a factor of 2."}, "notes": ["The conductivity is a mean over directions, for the perfect lattice as it is at 0 K, whether or not that survives to this temperature.", "The force constants were fitted to the forces in 118 randomly displaced supercells, with Born charges found by perturbation theory with r²SCAN.", "The strongest bonds set the cubic forces' share, which says little of a loosely held atom.", "The carriers' medians are weighted by the heat that each mode carries, and that of the free path needn't be the product of the other two. These medians follow whichever modes still carry the heat, so more scattering can raise them.", "Branches are counted from the lowest at each wavevector.", "The phonons' mesh has 810 wavevectors, and a listed mode's share of the heat is that of all its equivalent wavevectors together. The modes nearest Γ also stand for the longer waves that the mesh misses, so their shares, and those of the lowest frequencies, depend on the mesh.", "Tunnelling between branches is in the conductivity, and is left out of the shares of the heat and of the medians.", "The crystal is taken as perfectly ordered, and any mixing of its elements on one kind of site, as in a solid solution, would usually lower the conductivity, and greatly if their masses differ widely.", "Wavevectors q are in the reciprocal axes of the conventional cell.", "The values leave out spin–orbit coupling.", "The remaining notes are on the crystal's structure and ground state.", "The gap in r²SCAN is typically 20 to 30% too narrow, by our tests."], "values": {"conductivity_W_per_m_K": 11, "conductivity_by_axis_W_per_m_K": {"a": 12, "b": 12, "c": 10}, "isotopically_pure_conductivity_W_per_m_K": 12, "conductivity_in_100_nm_grains_W_per_m_K": 6.4, "conductivity_by_axis_within_one_100_nm_grain_W_per_m_K": {"a": 6.7, "b": 6.7, "c": 5.8}, "frequency_below_which_heat_is_carried_in_100_nm_grains_cm-1": {"50%": 79, "90%": 168}, "percent_of_heat_by_the_lowest_three_branches_in_100_nm_grains": 58, "lattice_thermal_diffusivity_mm2_per_s": 6.1, "isochoric_heat_capacity_MJ_per_m3_K": 1.85, "heat_carriers": {"median_free_path_nm": 73, "median_speed_km_per_s": 2.5, "median_lifetime_ps": 27, "percent_of_heat_capacity_that_carries_half_the_heat": 1.6}, "frequency_below_which_heat_is_carried_cm-1": {"50%": 61, "90%": 146}, "percent_of_heat_by_frequency_cm-1": {"0 to 20": 5, "20 to 40": 24, "40 to 60": 21, "60 to 80": 20, "80 to 100": 10, "100 to 120": 3, "120 to 140": 6, "140 to 160": 5, "160 to 180": 4, "over 180": 3}, "percent_of_heat_by_branch": {"1": 24, "2": 21, "3": 28, "4": 3, "5": 2, "6": 1, "7 to 36": 21}, "modes_that_carry_the_most_heat": [{"branch": 3, "at": "q = (1/9, 0, 0)", "equivalent_wavevectors": 4, "frequency_cm-1": 29, "speed_km_per_s": 4.9, "lifetime_ps": 130, "percent_of_heat": 4.3}, {"branch": 3, "at": "q = (1/9, 0, 1/5)", "equivalent_wavevectors": 8, "frequency_cm-1": 39, "speed_km_per_s": 4.8, "lifetime_ps": 66, "percent_of_heat": 3.5}, {"branch": 3, "at": "q = (1/9, 1/9, 1/5)", "equivalent_wavevectors": 8, "frequency_cm-1": 49, "speed_km_per_s": 4.7, "lifetime_ps": 45, "percent_of_heat": 2.0}, {"branch": 3, "at": "q = (1/9, 1/9, 0)", "equivalent_wavevectors": 4, "frequency_cm-1": 41, "speed_km_per_s": 4.8, "lifetime_ps": 67, "percent_of_heat": 1.8}, {"branch": 3, "at": "q = (0, 0, 1/5)", "equivalent_wavevectors": 2, "frequency_cm-1": 26, "speed_km_per_s": 4.9, "lifetime_ps": 120, "percent_of_heat": 1.7}, {"branch": 1, "at": "q = (1/9, 0, 1/5)", "equivalent_wavevectors": 8, "frequency_cm-1": 21, "speed_km_per_s": 2.6, "lifetime_ps": 100, "percent_of_heat": 1.7}, {"branch": 3, "at": "q = (2/9, 1/9, 1/5)", "equivalent_wavevectors": 16, "frequency_cm-1": 68, "speed_km_per_s": 4.3, "lifetime_ps": 25, "percent_of_heat": 1.6}, {"branch": 2, "at": "q = (1/9, 0, 0)", "equivalent_wavevectors": 4, "frequency_cm-1": 16, "speed_km_per_s": 2.7, "lifetime_ps": 150, "percent_of_heat": 1.5}], "heat_capacity_weighted_anharmonic_linewidth_percent_of_frequency": 0.37, "cubic_forces_at_classical_thermal_displacements_percent_of_harmonic": 13, "four_phonon_percent_of_heat_carrying_phonons_scattering": 4, "tunnelling_percent_of_conductivity": 2}, "structure": {"cell": {"a": 6.347, "c": 12.655}, "sites": [["Zr", "8d", 0.2464, 0.25, 0.125], ["Ru", "4a", 0, 0, 0], ["Pt", "4b", 0, 0, 0.5], ["Sb", "8d", 0.7597, 0.25, 0.125]], "relaxed_in": "r²SCAN", "starting_structure": "a calculated one from the Open Quantum Materials Database"}, "ground_state": {"method": "r²SCAN", "program": "dft", "energy_above_hull_meV_per_atom": 0, "magnetic_order": "none"}, "notes_on_the_results": {"notes": ["The conductivity would be 5% higher without four-phonon scattering, and unchanged in the relaxation-time approximation.", "Our own correction for the longest sound waves, which phono3py's mesh samples poorly, gives 10% of the conductivity.", "The grains' walls are taken to scatter every phonon. The conductivity in grains includes 0.22 W/(m K) of tunnelling, which was calculated again with the walls' scattering added to the modes' widths. The values by axis within one grain include tunnelling.", "By the fitted force constants, the lowest optical mode at Γ is 106 cm⁻¹, moving the atoms mostly perpendicular to c, with 76% of its kinetic energy on Pt and 20% on Sb; and the lowest mode of the waves that double the cell, at the zone-boundary point q = (0, 0, 1), is 67 cm⁻¹, moving the atoms mostly perpendicular to c, with 35% of its kinetic energy on Pt, 33% on Sb, 21% on Zr and 12% on Ru. A mode can be low because its atoms are heavy, so these shares needn't show which atom is held most loosely.", "A separate calculation of its harmonic spectrum, by frozen waves, found no imaginary mode at its own wavevectors."]}, "run_times": {"this_property": ["Drawing of randomly displaced supercells: 1 s on 4 vCPUs (AMD EPYC).", "r²SCAN single point, 112 runs: from 9 s (36 atoms, 12 k-points) to 38 s (60 atoms, 16 k-points) on 16 vCPUs (AMD EPYC), summing to 38 min.", "r²SCAN single point, 10 runs (36 atoms, 9 k-points): 29 to 35 s each on 4 vCPUs (AMD EPYC), summing to 5.4 min.", "r²SCAN DFPT permittivity and Born charges with their ground state (12 atoms, 75 k-points, further k-points of its own for the field's response): 21 s on 16 vCPUs (AMD EPYC).", "phono3py and FourPhonon, phonon Boltzmann transport with three-phonon scattering and randomly sampled four-phonon processes, after a fit of force constants to given forces (12 atoms, 810 three-phonon q-points): 8.4 min on 16 vCPUs (AMD EPYC).", "Together these used 13 vCPU-hours."]}}